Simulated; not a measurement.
{"formula": "Sr2LaAg2", "space_group": "P4/mbm", "property": "plasma frequency and Fermi velocity", "method": {"name": "r²SCAN", "program": "The DFT code and BoltzTraP2 26.3.1", "known_error": "In our tests on 28 metals, its plasma frequencies missed the measured ones by 13% in the median and were mostly too high, most of all in the magnets Fe and FeSn, at 1.7 and 2.6 times the measured."}, "notes": ["BoltzTraP2 interpolated the bands from 1092 irreducible k-points. The sums over the Fermi surface are at 300 K, without spin–orbit coupling. The plasma frequency is Drude's, unscreened. All electrons are taken to have one mean free path λ, which isn't calculated. Correlations that make electrons heavier are left out."], "structure": {"cell": {"a": 8.294, "c": 4.807}, "sites": [["Sr", "4g", 0.1683, 0.6683, 0], ["La", "2b", 0, 0, 0.5], ["Ag", "4h", 0.3765, 0.8765, 0.5]], "relaxed_in": "r²SCAN", "starting_structure": "a calculated one from the Alexandria database"}, "values": {"plasma_frequency_eV": 2.51, "rms_fermi_velocity_1e5_m_per_s": 2.88, "resistivity_times_mean_free_path_1e-16_ohm_m2": 25.7, "lowest_plasma_frequency_eV": 2.3, "highest_plasma_frequency_eV": 2.88, "resistivity_times_mean_free_path_along_best_axis_1e-16_ohm_m2": 21.8, "resistivity_times_mean_free_path_along_worst_axis_1e-16_ohm_m2": 28.3}, "ground_state": {"method": "r²SCAN", "program": "dft", "energy_above_hull_meV_per_atom": 56, "magnetic_order": "none"}, "notes_on_the_results": {"notes": ["The plasma frequency is 2.30 eV in the ab plane and 2.88 along c, with a root mean square of 2.51. On their own k-mesh, these sums have 0.96 states per eV and atom at the Fermi level.", "The resistivity times λ is 28.3 × 10⁻¹⁶ Ω m² in the ab plane and 21.8 along c, with a harmonic mean of 25.7."]}, "run_times": {"this_property": ["r²SCAN single point with band energies (10 atoms, 128 k-points, bands at 36 k-points): 23 s on 4 vCPUs (AMD EPYC).", "r²SCAN single point with band energies, 8 runs (10 atoms, 128 k-points): from 9 s (bands at 80 k-points) to 58 s (bands at 1,092 k-points) on 16 vCPUs, summing to 3.7 min.", "BoltzTraP2, band interpolation and Boltzmann transport, 5 runs (10 atoms): from 3 s (9 bands, 175 irreducible k-points) to 11 s (9 bands, 1,092 irreducible k-points) on 4 vCPUs (Intel Xeon), summing to 29 s.", "Together these used 63 vCPU-minutes."]}}